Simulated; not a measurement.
{"formula": "RbRuH2Cl8", "space_group": "P-1", "property": "Bader charges", "method": {"name": "r²SCAN+rVV10, with Bader's analysis of the density", "program": "our DFT code", "known_error": "In our tests on over 100 crystals, our DFT code's and VASP's mean charges of an element differed by 0.01 e in the median, and by about 0.3 e at most, in perchlorates, where our DFT code's match a calculation with all the electrons."}, "notes": ["Sites are numbered by element in the order of the structure's list, and are given only where an element's atoms differ by 0.05 e or more.", "A Bader charge is not an oxidation state: in a salt it's usually smaller, and in an alloy it also counts how the atoms share the space.", "Our own script averages the atoms' charges, and gives any maximum of the density on a bond between two like atoms of a non-metal or metalloid to those atoms.", "The remaining notes are on the crystal's structure and ground state.", "Without a U, the gap in r²SCAN+rVV10 of a compound with moments on an open d shell can be several times too narrow.", "r²SCAN+rVV10 can choose the wrong magnetic order, or give one to a crystal that really has none."], "caution": "The crystal's structure or ground state is in some doubt; see the notes after the results.", "values": {"mean_charges_e": {"Rb": 0.89, "Ru": 1.58, "H": 0.38, "Cl": -0.4}, "charges_of_unlike_sites_e": {"Cl1": -0.36, "Cl2": -0.4, "Cl3": -0.42, "Cl4": -0.43}, "mean_basin_volumes_Å3": {"Rb": 27.3, "Ru": 11.8, "H": 3.4, "Cl": 28.8}}, "structure": {"cell": {"a": 6.051, "b": 6.239, "c": 7.615, "alpha": 84.12, "beta": 77.51, "gamma": 80.33}, "sites": [["Rb", "1a", 0, 0, 0], ["Ru", "1f", 0.5, 0, 0.5], ["H", "2i", 0.3695, 0.4146, 0.2008], ["Cl", "2i", 0.1416, 0.1977, 0.5518], ["Cl", "2i", 0.208, 0.457, 0.1065], ["Cl", "2i", 0.3546, 0.6969, 0.6561], ["Cl", "2i", 0.4442, 0.8935, 0.2332]], "relaxed_in": "r²SCAN+rVV10", "starting_structure": "a calculated one from the Alexandria database"}, "ground_state": {"method": "r²SCAN+rVV10", "program": "our DFT code", "energy_above_hull_meV_per_atom": 11, "magnetic_order": "antiferromagnetic"}, "notes_on_the_results": {"notes": ["The remaining notes are on the crystal's structure and ground state.", "The ground state leaves out spin–orbit coupling, which is strong on Ru, and can change or remove the moments, and with them the order and any gap."]}, "run_times": {"this_property": ["Our DFT code, r²SCAN+rVV10 single point with Bader charges (24 atoms, 72 k-points, spin-polarised): 66 s on 16 vCPUs (Intel Xeon)."]}}